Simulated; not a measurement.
{"formula": "Zr6MoZn5", "space_group": "Cmmm", "property": "orbital make-up of the electronic states", "method": {"name": "r²SCAN, with Löwdin's projections of the states", "program": "our DFT code", "known_error": "In our tests on 61 crystals, our DFT code and VASP agreed within 0.05 eV on a centre and 1 point on a share nine times in ten, but another choice of orbitals often changes a share by 10 to 60% of itself, and typically moves a centre by 0.1 eV, or by 0.3 for an early metal's d and 0.7 for a metal's p."}, "notes": ["Our DFT code projects the states on free atoms' orbitals, made orthogonal by Löwdin's method, and our own script averages over energy, so counts and shares are approximate.", "A shell's centre is the mean energy of the middle 80% of its filled states, over all its element's atoms, and its marks are the means around their 10% and 90% points. Its count includes its share of the bonds, so a formally empty shell has one too.", "In our tests against measurement (in arXiv:1505.05245 and arXiv:2007.11150), r²SCAN put the d states of Zn and Cd 1.6 to 3.2 eV too high.", "Energies are from the Fermi level, and states are counted down to −17 eV. A shell may have gaps between its marks, so its centre is a mean and needn't be a level. Weight in a distant band can pull a mark far out, and the centre too.", "Densities of states are of both spins, and are converged to about 5%, except beside narrow peaks and in dips. Those at the Fermi level are averaged over about 0.1 eV, so beside a steep edge they take in its tail.", "The rest of the states lies in shells that aren't named, such as most elements' outer s, or in no orbital, as between the atoms. Most metals' empty p shells aren't projected on, so their neighbours' counts and shares take in part of that weight."], "structure": {"cell": {"a": 4.721, "b": 14.102, "c": 6.656}, "sites": [["Zr", "4k", 0, 0, 0.2499], ["Zr", "8n", 0, 0.3346, 0.2478], ["Mo", "2b", 0.5, 0, 0], ["Zn", "2c", 0.5, 0, 0.5], ["Zn", "4i", 0, 0.1638, 0], ["Zn", "4j", 0, 0.1685, 0.5]], "relaxed_in": "r²SCAN", "starting_structure": "a calculated one from the Alexandria database"}, "values": {"filled_shells": {"Zr 4d": {"electrons_per_atom": 3.4, "centre_eV": -1.62, "lower_mark_eV": -4.6, "upper_mark_eV": -0.3}, "Mo 4d": {"electrons_per_atom": 5.5, "centre_eV": -1.48, "lower_mark_eV": -3.0, "upper_mark_eV": -0.6}, "Zn 3d": {"electrons_per_atom": 9.9, "centre_eV": -7.13, "lower_mark_eV": -7.3, "upper_mark_eV": -7.0}}, "states_at_the_fermi_level_per_eV_per_atom": 0.66, "mean_states_per_eV_per_atom_in_ranges_from_the_fermi_level": {"−1.5 to 0 eV": 0.95, "−0.3 to 0 eV": 0.77, "0 to 0.3 eV": 0.49, "0 to 1.5 eV": 0.58}, "shares_at_the_fermi_level_percent": {"Zr 4d": 70, "Mo 4d": 4, "Zn 3d": 1, "the rest": 25}, "states_at_the_fermi_level_per_eV_per_atom_of_its_element": {"Zr 4d": 0.93, "Mo 4d": 0.33, "Zn 3d": 0.014}}, "ground_state": {"method": "r²SCAN", "program": "our DFT code", "energy_above_hull_meV_per_atom": 0, "magnetic_order": "none"}, "notes_on_the_results": {"notes": ["Within 1.5 eV of the Fermi level the density of states, per eV and atom and averaged over about 0.1 eV, is highest (1.15) at −0.35 eV. It stays above half of that from −2.33 to +0.08 eV, which reaches beyond those 1.5 eV. Within 1.5 eV of the Fermi level it is lowest (0.17) at +0.40 eV."]}, "run_times": {"this_property": ["Our DFT code, r²SCAN single point with density of states (12 atoms, 384 k-points, 2,250-point k-mesh for the density of states): 48 s on 16 vCPUs (AMD EPYC)."]}}